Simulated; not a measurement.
{"formula": "Ag", "space_group": "Fm-3m", "property": "sound speeds, the Debye temperature, and rough estimates of the thermal conductivity", "method": {"name": "Christoffel's equation for sound, starting from the crystal as relaxed in BLYP", "program": "dft", "run_in": "BLYP", "by_quantity": ["Debye temperature, longitudinal speed of sound, transverse speed of sound: BLYP, from the elastic constants"], "in_general": "The elastic constants, from strained cells in the ground state's own method, give the speeds and the Debye temperature. Cahill's model gives the conductivity of a glass, and Slack's formula a rough one for the crystal, with no scattering calculated and the anharmonicity guessed from Poisson's ratio. In our test on 51 measured crystals, with r²SCAN's elastic constants, Slack's was typically off by a factor of 2.6, either way. The ground state's own program gives the stresses. Our own scripts fit the elastic constants to them, and apply the published formulas."}, "structure": {"cell": {"a": 4.256}, "sites": [["Ag", "4a", 0, 0, 0]], "relaxed_in": "BLYP", "starting_structure": "a measured one from the Crystallography Open Database"}, "values": {"longitudinal_sound_speed_of_a_polycrystal_in_km/s": 3.15, "shear_sound_speed_of_a_polycrystal_in_km/s": 1.36, "Debye_mean_of_the_sound_speeds_in_km/s": 1.53, "highest_sound_speed_in_any_direction_in_km/s": 3.32, "lowest_sound_speed_in_any_direction_in_km/s": 1.04, "acoustic_impedance_of_a_polycrystal_in_MRayl": 29.3, "Debye_temperature_from_the_elastic_constants_in_K": 169, "least_lattice_thermal_conductivity_at_300_K_by_Cahill's_model_in_W/(m_K)": 0.44, "lattice_thermal_conductivity_at_300_K_by_Slack's_formula_in_W/(m_K)": null}, "notes_on_the_results": {"notes": ["Sound, from the elastic constants by the DFT code's BLYP: in a polycrystal 3.15 km/s lengthwise and 1.36 in shear, from a bulk modulus of 69.4 GPa, a shear modulus of 17.3 GPa and a density of 9.30 g/cm³. Its acoustic impedance is 29.3 MRayl.", "The three waves' speeds in km/s are 2.99, 1.63 and 1.63 along a. Over all directions they range from 1.04 to 3.32.", "Debye temperature: 169 K, from a mean speed of 1.53 km/s, which is over the single crystal's directions and weights the slowest waves most.", "Cahill's model gives 0.44 W/(m K) at 300 K for the conductivity that its lattice would have as a glass, which is roughly the least that it could have.", "In BLYP it is a metal, whose electrons carry and scatter heat, so Slack's estimate is left out."]}, "run_times": {"this_calculation": ["BLYP relaxation in a fixed cell for the elastic constants, 2 runs (1 atom, 27×27×27 k-mesh, 1 step): 16 to 17 s each on 4 vCPUs (AMD EPYC)."]}}